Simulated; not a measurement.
{"formula": "VCrIrPt", "space_group": "Pmmm", "property": "Mössbauer parameters", "of": {"nucleus": "193Ir"}, "method": {"name": "r²SCAN", "program": "dft", "known_error": "These runs use the DFT code's usual PAW data, as the ground state did."}, "notes": ["The hyperfine field rests on the calculated magnetic order, leaves out its orbital and dipolar parts, which can be as large, and isn't given as a value. It has hardly been tested at this nucleus, and may be several times off.", "Spin–orbit coupling is left out, which can move the gradients at and beside Ir and Pt. In our tests it moved some heavy elements' by next to nothing, and Bi's in Bi₂Se₃ by over half.", "The gradients are those of the magnetic state, whose order, uneven filling of the orbitals or slight distortion can give a site a gradient or an asymmetry that the structure's symmetry forbids.", "Where the asymmetry is near 1, the signs and Vzz's axis say little.", "The remaining notes are on the crystal's structure and ground state.", "r²SCAN puts the magnetic metals Cr, Fe and Co too low in energy beside many of their compounds, so one that has been made can seem unstable, most of all where that element is among its competing phases.", "r²SCAN can give a metal moments that are too large, or that the real one lacks, and can choose the wrong order."], "structure": {"cell": {"a": 3.733, "b": 3.829, "c": 3.896}, "sites": [["V", "1a", 0, 0, 0], ["Cr", "1g", 0, 0.5, 0.5], ["Ir", "1f", 0.5, 0.5, 0], ["Pt", "1d", 0.5, 0, 0.5]], "relaxed_in": "r²SCAN", "starting_structure": "a calculated one from the Alexandria database"}, "values": {"sites": {"Ir": {"isomer_shift_mm_per_s": 0.98, "quadrupole_splitting_mm_per_s": 1.05, "Vzz_1e21_V_per_m2": 5.98, "asymmetry": 0.95, "Vzz_axis": "along a", "contact_hyperfine_field_T": null}}}, "ground_state": {"method": "r²SCAN", "program": "dft", "energy_above_hull_meV_per_atom": 75, "magnetic_order": "ferrimagnetic"}, "notes_on_the_results": {"notes": ["The parameters are for atoms at rest. Velocities are for the γ ray of 73 keV. The splitting has the sign of eQVzz, for the ground level's tabulated quadrupole moment Q of +751 mb (Stone, IAEA, INDC(NDS)-0833, 2021).", "At Ir the calculation gives a contact hyperfine field of −28.6 T, counted as positive along the crystal's net spin moment.", "By Löwdin's projections in the DFT code, Ir's d orbitals hold 7.99 electrons, and dxy + dx²−y² − (dxz + dyz)/2 − dz² is −0.04, with z along the axis of Vzz. These counts move charge from anions to cations, so they compare only between sites with like neighbours, and to about 0.03 electron. A positive imbalance makes Vzz more positive, but uneven p orbitals, which aren't counted, often outweigh it.", "The isomer shift is against Ir metal, from the density at the nucleus by a straight line that is fitted to the measured shifts of 7 sites. So few sites make the known error itself unsure, and five of them are complex ions, which we calculated in salts of our own choice."]}, "run_times": {"this_property": ["r²SCAN single point with electric field gradients (4 atoms, 17,640 k-points, spin-polarised): 90 s on 16 vCPUs (Intel Xeon).", "r²SCAN single point with electric field gradients on a coarser k-mesh as a check (4 atoms, 6,750 k-points, spin-polarised): 56 s on 16 vCPUs (Intel Xeon).", "r²SCAN single point (4 atoms, 3,744 k-points, spin-polarised): 43 s on 16 vCPUs (AMD EPYC).", "Together these used 50 vCPU-minutes."]}}